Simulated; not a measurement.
{"material": "amorphous Hf₅₉Zr₂₁Y₂₀ oxide", "family": "amorphous high-κ oxides", "design": {"base": "Hf", "second": "Zr", "second_percent": 21, "third": "Y", "third_percent": 20, "fourth": null, "fourth_percent": 0, "nitrogen": 0}, "nominal_atomic_percent": {"Hf": 20.34, "O": 65.52, "Y": 6.9, "Zr": 7.24}, "method": "One cell of this glass, which learned potentials quenched from the melt and DFT then relaxed. One cell's values scatter about the glass's. Springs kept the hot anions from pairing. So fast a quench leaves more disorder than a real glass has, and the composition may really crystallise or unmix. VASP then calculated the cells in r²SCAN+rVV10 at one k-point, without spin. A cell counts as relaxed if no force is over 0.15 eV/Å. A learned potential proposes how the ions follow a strain or a field, and directions in which it slides are pinned. That can leave one cell's modulus a fifth too high. The moduli are Voigt's averages, an upper bound. Neighbours are counted within 1.32 times the cation's usual distance to its three nearest anions, and their means are over the cations. The mean bond length averages each kind of bond's median. The formation energy is from the elements' crystals and molecules, whose runs had their own cutoff and k-meshes, with no correction. The electrons' responses are plain r²SCAN's. The spectrum is of independent electrons on a finer mesh, with the empty bands raised by HSE06's shift. Tauc's line is fitted where α is 30,000 to 200,000 per cm, and no gap is given where it ends well below the cells' lowest transitions. The index is at 633 nm, from ε∞ in a finite field, with that spectrum's dispersion.", "check_against_measurements": {"summary": "Against measurements on dense films and bulk glasses of oxides and oxynitrides, this method's mean error, and its root-mean-square error in a change, were: density 1% low and 5% (45 cases); Young's modulus 18% low and 21% (29 cases); index 1% high and 3% (34 cases); dielectric constant κ 3% low and 37% (76 cases); Tauc gap 13% low and 23% (31 cases, and 1 with no value). Over amorphous materials of all sorts, they were 1% high and 2% for 50 bond lengths, and 1% high and 13% for 53 coordination numbers. No formation energy or thermal conductivity was compared.", "properties": {"density": {"bar": "met", "least_change_taken_as_resolved": "12%"}, "Young's modulus": {"bar": "missed, with an error in a change of 21% (23% among films), against a bar of 11% and 64% for predicting no change", "least_change_taken_as_resolved": "26%"}, "refractive index": {"bar": "missed, with an error in a change of 4.1% among films, against a bar of 3.5% and 19% for predicting no change", "least_change_taken_as_resolved": "7%"}, "dielectric constant κ": {"bar": "missed, with an error in a change of 37% (45% among films), against a bar of 15% and 90% for predicting no change", "least_change_taken_as_resolved": "57%"}, "Tauc gap": {"bar": "missed, with an error in a change of 23%, against a bar of 9% and 39% for predicting no change", "least_change_taken_as_resolved": "26%"}, "mean bond length": {"bar": "missed, with an error in a change of 2.7% among films, against a bar of 2% and 22% for predicting no change", "least_change_taken_as_resolved": "4%"}, "mean coordination number": {"bar": "missed, with an error in a change of 13% (15% among films), against a bar of 10% and 69% for predicting no change", "least_change_taken_as_resolved": "17%"}}}, "atoms_in_the_cell": {"Hf": 20, "O": 65, "Y": 6, "Zr": 8}, "density_g_per_cm3": 7.768, "youngs_modulus_gpa": 160.682, "mean_coordination": 6.529, "mean_bond_length_angstrom": 2.155, "formation_energy_ev_per_atom": -3.768, "static_dielectric_constant": 18.907, "refractive_index": 2.088, "tauc_gap_ev": 5.224, "bulk_modulus_gpa": 147.701, "shear_modulus_gpa": 60.925, "electronic_dielectric_constant": 4.229, "hse06_gap_between_levels_at_gamma_ev": 5.204, "failures": [], "structure_from_the_learned_potential": {"cubic_cell_side_angstrom": 10.809, "positions_angstrom": {"Hf": [[8.141, 8.499, 2.919], [10.149, 8.626, 10.721], [1.703, 0.534, 9.162], [4.205, 7.553, 3.039], [2.127, 6.032, 9.342], [8.685, 6.247, 5.186], [8.574, 5.891, 1.227], [2.843, 10.06, 1.484], [3.73, 3.103, 9.481], [3.328, 4.878, 2.029], [6.957, 3.729, 10.111], [5.539, 2.022, 1.808], [5.592, 7.441, 0.156], [3.802, 8.867, 8.827], [0.229, 0.65, 6.136], [0.724, 7.89, 3.147], [8.332, 3.247, 7.032], [2.962, 9.577, 5.577], [10.485, 0.11, 2.235], [3.115, 6.299, 5.813]], "O": [[7.313, 7.616, 1.215], [7.175, 5.037, 5.969], [1.037, 1.681, 7.592], [10.568, 6.433, 4.306], [4.764, 6.183, 1.6], [4.175, 0.682, 2.038], [10.122, 9.367, 3.569], [2.593, 4.289, 8.252], [9.449, 1.306, 3.548], [6.762, 2.357, 6.014], [1.692, 3.638, 2.628], [6.523, 7.689, 7.107], [2.649, 8.999, 3.309], [8.652, 9.422, 9.232], [9.224, 1.521, 6.232], [0.888, 9.175, 1.345], [4.365, 3.304, 2.868], [3.721, 1.33, 8.554], [9.005, 9.93, 1.156], [0.497, 5.367, 10.287], [4.189, 7.938, 5.161], [5.053, 3.065, 0.184], [7.905, 4.826, 8.333], [9.39, 7.127, 7.252], [2.107, 6.473, 2.533], [7.254, 10.211, 3.713], [4.38, 8.72, 1.368], [10.034, 1.729, 0.914], [3.681, 7.141, 9.963], [7.844, 2.243, 8.795], [6.819, 2.293, 3.428], [0.824, 2.609, 5.153], [2.879, 10.034, 10.211], [3.989, 2.5, 5.549], [1.837, 9.889, 7.436], [9.059, 6.935, 10.234], [1.562, 7.941, 5.398], [8.117, 6.331, 3.304], [9.002, 4.286, 10.591], [9.972, 4.495, 2.271], [4.049, 5.646, 4.033], [0.033, 10.601, 9.913], [1.569, 0.736, 2.221], [5.475, 3.714, 8.539], [10.16, 3.659, 8.016], [9.956, 7.432, 1.774], [1.764, 4.918, 5.393], [5.592, 8.882, 9.57], [0.75, 7.868, 9.331], [4.625, 10.614, 4.866], [7.123, 4.407, 1.372], [4.61, 5.318, 6.598], [7.12, 10.446, 6.427], [1.711, 0.173, 4.911], [1.936, 2.169, 10.26], [4.45, 9.695, 7.094], [2.835, 4.621, 0.071], [8.098, 8.21, 5.128], [0.71, 5.855, 7.666], [9.593, 4.291, 5.452], [6.069, 8.057, 3.504], [2.808, 7.355, 7.62], [7.232, 1.791, 0.605], [6.233, 5.843, 9.869], [10.132, 9.655, 6.727]], "Y": [[5.063, 1.116, 6.832], [8.541, 2.838, 2.088], [0.606, 3.501, 0.589], [8.739, 0.688, 10.142], [2.702, 1.897, 3.832], [5.428, 3.939, 4.835]], "Zr": [[6.011, 9.043, 5.282], [0.288, 4.44, 4.017], [7.804, 0.981, 4.764], [1.048, 3.74, 6.98], [0.609, 8.04, 7.267], [8.253, 8.92, 7.381], [9.782, 5.573, 8.934], [6.155, 5.772, 7.764]]}}, "structure_relaxed_by_dft": {"cubic_cell_side_angstrom": 10.788, "positions_angstrom": {"Hf": [[8.13, 8.485, 2.922], [10.132, 8.606, 10.707], [1.66, 0.525, 9.067], [4.215, 7.552, 3.03], [2.127, 5.991, 9.32], [8.692, 6.246, 5.211], [8.535, 5.882, 1.254], [2.837, 10.039, 1.457], [3.701, 3.085, 9.443], [3.332, 4.872, 2.015], [6.922, 3.733, 10.104], [5.532, 2.015, 1.804], [5.577, 7.462, 0.138], [3.746, 8.853, 8.788], [0.126, 0.711, 5.9], [0.736, 7.88, 3.158], [8.293, 3.264, 7.044], [2.981, 9.555, 5.566], [10.479, 0.101, 2.214], [3.114, 6.271, 5.797]], "O": [[7.286, 7.61, 1.223], [7.198, 5.009, 5.97], [0.96, 1.598, 7.448], [10.549, 6.434, 4.307], [4.744, 6.195, 1.573], [4.157, 0.686, 2.039], [10.15, 9.378, 3.601], [2.559, 4.25, 8.199], [9.477, 1.27, 3.619], [6.714, 2.377, 6.023], [1.699, 3.632, 2.602], [6.546, 7.681, 7.088], [2.649, 8.979, 3.3], [8.657, 9.391, 9.216], [9.138, 1.566, 6.228], [0.885, 9.159, 1.35], [4.369, 3.306, 2.853], [3.678, 1.311, 8.504], [8.983, 9.9, 1.168], [0.499, 5.345, 10.288], [4.188, 7.908, 5.147], [5.035, 3.025, 0.167], [7.883, 4.84, 8.341], [9.39, 7.131, 7.231], [2.071, 6.44, 2.527], [7.256, 10.197, 3.685], [4.388, 8.725, 1.366], [9.999, 1.716, 0.934], [3.658, 7.146, 9.951], [7.781, 2.255, 8.8], [6.801, 2.295, 3.435], [0.788, 2.609, 5.063], [2.849, 10.046, 10.185], [3.97, 2.497, 5.528], [1.961, 9.758, 7.506], [9.043, 6.918, 10.244], [1.577, 7.908, 5.394], [8.102, 6.318, 3.326], [8.958, 4.28, 10.6], [9.936, 4.489, 2.285], [4.025, 5.636, 3.994], [0.025, 10.581, 9.923], [1.57, 0.751, 2.187], [5.439, 3.741, 8.523], [10.125, 3.611, 8.088], [9.921, 7.436, 1.798], [1.777, 4.886, 5.389], [5.551, 8.906, 9.542], [0.752, 7.825, 9.326], [4.639, 10.599, 4.851], [7.085, 4.388, 1.405], [4.633, 5.31, 6.55], [7.122, 10.446, 6.42], [1.758, 0.177, 4.897], [1.878, 2.175, 10.158], [4.493, 9.632, 7.052], [2.85, 4.595, 0.044], [8.117, 8.217, 5.127], [0.689, 5.826, 7.659], [9.673, 4.334, 5.568], [6.073, 8.039, 3.511], [2.811, 7.269, 7.61], [7.225, 1.778, 0.632], [6.227, 5.845, 9.862], [10.175, 9.685, 6.709]], "Y": [[5.047, 1.112, 6.823], [8.525, 2.825, 2.107], [0.602, 3.472, 0.582], [8.694, 0.678, 10.134], [2.731, 1.881, 3.792], [5.421, 3.936, 4.826]], "Zr": [[6.009, 9.006, 5.301], [0.325, 4.46, 3.994], [7.74, 0.986, 4.766], [0.973, 3.713, 6.948], [0.634, 8.017, 7.262], [8.285, 8.934, 7.343], [9.76, 5.563, 8.941], [6.141, 5.775, 7.76]]}}, "run_times": ["melt and quench on the learned potential PET-MAD-S 1.6 (with VASP's single points, to correct its pressure), 6 runs (96 to 104 atoms): 6,639 to 10,808 s each on 4 vCPUs (AMD EPYC).", "r²SCAN+rVV10 relaxation in VASP, 6 runs (96 to 104 atoms): 449 to 861 s each on 16 vCPUs (AMD EPYC).", "r²SCAN response to a field in VASP, 4 runs (96 to 104 atoms): 1,486 to 2,405 s each on 16 vCPUs (AMD EPYC).", "r²SCAN+rVV10 force constants in VASP, 4 runs (96 to 104 atoms): 813 to 1,721 s each on 16 vCPUs (AMD EPYC).", "r²SCAN+rVV10 elastic constants in VASP, 6 runs (96 to 104 atoms): 958 to 1,229 s each on 16 vCPUs (AMD EPYC).", "HSE06 levels in VASP, 4 runs (96 to 104 atoms): 219 to 422 s each on 16 vCPUs (AMD EPYC, Intel Xeon).", "r²SCAN optical spectrum in VASP, 4 runs (96 to 104 atoms): 571 to 1,745 s each on 16 vCPUs (AMD EPYC, Intel Xeon)."]}